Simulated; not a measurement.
{"formula": "Ba3SrZn2W2O12", "space_group": "R3m", "property": "point defect", "of": {"defect": "Ba on Sr's site"}, "method": {"name": "r²SCAN supercell at one k-point, searched from several starting structures in PBEsol, corrected for its size, and set against HSE06's band edges", "program": "VASP 6.6.1, with our DFT code for the band edges and the permittivity, and pydefect 0.10.1 for the correction"}, "notes": ["Charges from +2 to −2 were calculated, in a supercell of 60 atoms whose images lie 9.9 Å apart. There, at one mean-value k-point, away from Γ, VASP relaxed 16 defect structures with PBEsol, and then, with r²SCAN, the best at each charge that the defect held. A relaxation stops, often at its first step in the second functional, once it is predicted to gain under 4 meV more in the first or 8 meV in the second, and that gain is counted. One that runs out of steps may have up to 50 meV left. The size correction (after Kumagai and Oba) uses a static permittivity of 34 to 36 by axis.", "O₂ is taken as no richer than at 1000 K and 1 bar, and all else is at 0 K.", "An electron that might trap itself beside it wasn't sought. This Ba has no valence electron left to give once the defect's charge is 0, so at +2 the further holes are on the host's atoms. Only the nearest neighbours are listed, so longer bonds may be left out. In such a compound of W, HSE06's gap may be too wide as well as too narrow, and the levels' depths err with it. The edges' error also passes into the formation energies of charged states, and of those with a shallow or localised carrier.", "The remaining notes are on the crystal's structure and ground state.", "In a wide-gap oxide of Ti, V, Nb, Ta, Mo or W, the gap in r²SCAN is typically 0 to 15% below the measured edge of absorption, by our tests."], "caution": "Some of these results are doubtful; see the notes after them.", "structure": {"cell": {"a": 5.716, "c": 27.984}, "sites": [["Ba", "3a", 0, 0, 0], ["Ba", "3a", 0, 0, 0.2499], ["Ba", "3a", 0, 0, 0.4997], ["Sr", "3a", 0, 0, 0.7498], ["Zn", "3a", 0, 0, 0.1246], ["Zn", "3a", 0, 0, 0.6251], ["W", "3a", 0, 0, 0.3756], ["W", "3a", 0, 0, 0.8739], ["O", "9b", 0.1576, 0.8424, 0.8339], ["O", "9b", 0.1599, 0.8401, 0.3362], ["O", "9b", 0.1745, 0.8255, 0.0816], ["O", "9b", 0.1748, 0.8252, 0.5806]], "relaxed_in": "r²SCAN", "starting_structure": "a calculated one from the Materials Project"}, "values": {"host_band_gap_eV": 4.48, "stable_charges": [0], "further_charges_may_be_stable": true, "transition_levels": [], "formation_energy_with_fermi_level_at_valence_band_top_eV": {"0": 0.04}, "formation_energy_with_fermi_level_in_mid_gap_eV": 0.04, "growth_for_these_energies": {"favours_the_defect": "most", "chemical_potentials_from_elements_at_0_K_eV": {"Ba": -5.84, "Sr": -5.85}, "in_equilibrium_with": ["the phases into which the crystal would decompose, in its place", "solid Ba₂ZnWO₆ from the Materials Project", "solid Sr₂ZnWO₆ from the Materials Project"]}}, "ground_state": {"method": "r²SCAN", "program": "our DFT code", "energy_above_hull_meV_per_atom": 6, "magnetic_order": "none"}, "notes_on_the_results": {"notes": ["Aligned by the mean electrostatic potential, HSE06's valence-band top lies 0.83 eV below r²SCAN's, and its conduction-band bottom 0.35 eV above r²SCAN's, whose gap is 3.31 eV with the supercell's settings. These values leave out spin–orbit coupling, which narrows the ground state's gap by 0.09 eV. Unless it is said below, a deep level stays put while those edges move, so its depth changes by that edge's shift.", "The charges' crossing (+2/0) lies 0.31 eV above the valence-band top.", "At a charge of 0, it has 12 O at 2.85 to 2.90 Å, where Sr had 12 O at 2.83 to 2.86 Å. At a charge of +2, it has 12 O at 2.63 to 3.09 Å, where Sr had 12 O at 2.83 to 2.86 Å, and two O have formed a bond of 1.55 Å. At a charge of +1 the defect has the localised hole. 57% of its orbital is on one O, with 20% on another O nearby. The first O's bond to W, of 1.92 Å, lengthens by 0.15 Å, its bond to Zn, of 2.12 Å, hardly changes, its bond to Sr, of 2.83 Å, lengthens by 0.18 Å, and its 3 bonds to Ba, of 2.84 to 2.89 Å, change by between −0.06 and +0.11 Å.", "These energies put the crystal 6 meV per atom above its competing phases of other formulas, which is within the functional's error, so it is taken as level with them, which narrows the chemical potentials' range or fixes them.", "The following capture's numbers are only for information, and aren't settled, since the energy of one of its two charges isn't. At a charge of +1 the defect can capture an electron from the conduction-band bottom, which frees 4.03 eV. The atoms then move, by 2.9 amu^½ Å in mass-weighted distance, and give 1.11 eV to phonons, so the emission peaks at 2.91 eV. Of that relaxation, 0.37 eV is the correction for the cell's size, mostly for the ions' polarisation beyond it. The motion and its forces are only those within the cell. By the forces that set off that motion, the phonons' mean energy is 48 meV, and so the Huang–Rhys factor is 23. That makes the band 0.54 eV wide at half its height in the cold, and 0.64 eV at 300 K. The two states' parabolas cross 1.9 eV up, which is the classical barrier to capture without light. Any error in HSE06's gap passes into these energies.", "A hole traps itself beside it by 0.46 eV, and in the perfect crystal by 0.55 eV, so the defect hardly binds it, and the energy and levels at a charge of +1 aren't counted. Whether a charge more positive than 0 is stable isn't known, since that turns on an energy that this method can't give.", "These numbers aren't settled, and are only for information. With the Fermi level at the valence-band top, the formation energy came out at −0.59 eV at a charge of +2 and −0.42 eV at +1. A localised carrier's energy is from an orbital of the distorted cell without it, and moves with its band edge from r²SCAN to HSE06. Counted from the valence-band top, the runs put the level (+2/+1) at 0.17 eV and the level (+1/0) at 0.46 eV."], "on_the_method": {"known_error": "This sort of defect wasn't checked systematically, but donors' levels deeper than 0.1 eV were 0.4 eV from measured ones on average, and anion vacancies' 0.6 eV; formation energies were 0.5 eV off for Schottky and Frenkel pairs, nearly all in halides, and a like calculation of neutral oxygen vacancies was 0.8 eV off."}}, "run_times": {"this_property": ["Our DFT code, r²SCAN single point (20 atoms, 32 k-points): 15 s on 4 vCPUs (Intel Xeon).", "Our DFT code, HSE06 single point with band energies (20 atoms, 25 k-points, bands at 3 k-points): 63 s on 16 vCPUs (AMD EPYC).", "Our DFT code, r²SCAN single point with band energies (20 atoms, 108 k-points, bands at 4 k-points): 24 s on 4 vCPUs (Intel Xeon).", "Our DFT code, r²SCAN DFPT Γ-point phonons, permittivity and Born charges with their ground state (20 atoms, 32 k-points, further k-points of its own for the field's response): 41 s on 16 vCPUs (AMD EPYC).", "pydefect, finite-size charge corrections, 19 runs: 2 to 4 s each on 4 vCPUs (Intel Xeon), summing to 54 s.", "Its runs, timed or not, include those on the perfect crystal, and any on an element, but not those behind its hull of competing phases."]}}